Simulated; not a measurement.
{"formula": "Mg2SnGeN4", "space_group": "Pmn2_1", "property": "point defect", "of": {"defect": "Mg on Sn's site"}, "method": {"name": "r²SCAN supercell at one k-point, searched from several starting structures in PBEsol, corrected for its size, and set against HSE06's band edges", "program": "VASP 6.6.1, with our DFT code for the band edges and the permittivity, and pydefect 0.10.1 for the correction", "known_error": "This sort of defect wasn't checked systematically, but donors' levels deeper than 0.1 eV were 0.4 eV from measured ones on average, and anion vacancies' 0.6 eV, and localised holes were up to 0.8 eV too deep; formation energies were 0.5 eV off for Schottky and Frenkel pairs, nearly all in halides, and a like calculation of neutral oxygen vacancies was 0.8 eV off."}, "notes": ["Charges from +4 to −2 were calculated, in a supercell of 64 atoms whose images lie 10.3 Å apart. There, at one mean-value k-point, away from Γ, VASP relaxed 25 defect structures with PBEsol, and then, with r²SCAN, the best at each charge that the defect held. A relaxation stops, often at its first step in the second functional, once it is predicted to gain under 4 meV more in the first or 8 meV in the second, and that gain is counted. One that runs out of steps may have up to 50 meV left. The size correction (after Kumagai and Oba) uses a static permittivity of 7.9 to 9.9 by axis.", "Each charge's spin was chosen at a k-point that splits degenerate levels, and in PBEsol unless another came close there, so a higher one may be the true one. Only the nearest neighbours are listed, so longer bonds may be left out. HSE06 often makes so wide a gap too narrow, by a few tenths of an eV or, in the widest, by over 2 eV, so levels may lie further from one edge or both than is given, and one just inside the true gap may be missed. The edges' error also passes into the formation energies of charged states, and of those with a shallow or localised carrier.", "The remaining notes are on the crystal's structure and ground state.", "The gap in r²SCAN is typically 20 to 30% too narrow, by our tests."], "caution": "Some of these results are doubtful; see the notes after them.", "values": {"host_band_gap_eV": 2.73, "stable_charges": null, "transition_levels": [{"charges": "+2/0", "above_valence_band_eV": null, "below_conduction_band_eV": null}, {"charges": "0/-1", "above_valence_band_eV": null, "below_conduction_band_eV": null}, {"charges": "-1/-2", "above_valence_band_eV": 1.59, "below_conduction_band_eV": 1.14, "kind": "hole localised at the defect"}], "formation_energy_with_fermi_level_at_valence_band_top_eV": {"+2": null, "+1": 3.47, "0": null, "-1": 4.03, "-2": 5.63}, "formation_energy_with_fermi_level_in_mid_gap_eV": 2.67, "growth_for_these_energies": {"chemical_potentials_from_elements_at_0_K_eV": {"Mg": -1.3, "Sn": 0.0}, "in_equilibrium_with": ["the phases into which the crystal would decompose, in its place", "elemental Sn", "solid MgSnN₂ from the Materials Project", "solid Mg₃N₂ from the Materials Project"]}, "unpaired_electrons": {"+2": 0, "0": 2, "-1": 1, "-2": 0}, "capture_of_a_carrier": {"charge_before": -1, "captures": "electron", "zero_phonon_line_eV": 1.14, "relaxation_energy_eV": 0.57, "mean_phonon_energy_meV": 61, "huang_rhys_factor": 9.4, "classical_barrier_to_nonradiative_capture_eV": 0.14, "emission_peak_if_radiative_eV": 0.56, "emission_width_at_300_K_eV": 0.48}}, "structure": {"cell": {"a": 6.532, "b": 5.856, "c": 5.329}, "sites": [["Mg", "4b", 0.249, 0.1658, 0], ["Sn", "2a", 0, 0.3462, 0.4962], ["Ge", "2a", 0, 0.6665, 0.9935], ["N", "2a", 0, 0.364, 0.1066], ["N", "2a", 0, 0.6693, 0.6445], ["N", "4b", 0.2337, 0.824, 0.1063]], "relaxed_in": "r²SCAN", "starting_structure": "a calculated one from the Alexandria database"}, "ground_state": {"method": "r²SCAN", "program": "our DFT code", "energy_above_hull_meV_per_atom": 19, "magnetic_order": "none"}, "notes_on_the_results": {"notes": ["Aligned by the mean electrostatic potential, HSE06's valence-band top lies 0.59 eV below r²SCAN's, and its conduction-band bottom 0.17 eV above r²SCAN's, whose gap is 1.97 eV with the supercell's settings. These values leave out spin–orbit coupling, which hardly changes the ground state's gap. Unless it is said below, a deep level stays put while those edges move, so its depth changes by that edge's shift.", "The level (0/−1) isn't settled, since if the localised hole comes out too deep, it comes out too near the valence band. The crossing (0/−2) doesn't depend on that, and lies 1.30 eV above the valence-band top. At the level (−1/−2) the hole is localised on a single N (one with 1 Ge and 3 Mg neighbours). Its energy is taken from the orbital that it empties, in the distorted cell with that orbital filled, since r²SCAN would spread it out, and moves with the valence-band top from r²SCAN to HSE06. It isn't clear whether one of its orbitals shifts with a band edge from r²SCAN to HSE06, which leaves its donor level unsettled.", "At a charge of −2, it has 4 N at 2.06 to 2.10 Å, where Sn had 4 N at 2.05 to 2.09 Å. At a charge of 0, with two unpaired electrons and 47% of the atoms' spin on two N, it has 4 N at 2.08 Å, where Sn had 4 N at 2.05 to 2.09 Å. At a charge of +3, with one unpaired electron and 57% of the atoms' spin on one N, it has 4 N at 1.97 to 2.28 Å, where Sn had 4 N at 2.05 to 2.09 Å (of which 1 N is now 3.09 Å away), and lies 1.0 Å off the site, and one N atom has moved 2.2 Å off its site, and two N have formed a bond of 1.21 Å. At a charge of −1 the defect has the localised hole. 60% of its orbital is on one N, with 14% in all on two more N nearby. The first N's bond to Ge, of 1.82 Å, lengthens by 0.06 Å, and its 3 bonds to Mg, of 2.00 to 2.06 Å, lengthen by between 0.06 and 0.09 Å.", "At a charge of +2 it or the atoms near it can rearrange, but the best such structure that was found misses being stable by 0.11 eV where it comes nearest: it has 4 N at 1.97 to 2.28 Å, where Sn had 4 N at 2.05 to 2.09 Å, and lies 0.7 Å off the site, and one N atom has moved 1.3 Å off its site, and two N have formed a bond of 1.30 Å.", "By these energies the crystal can't form from N₂ at 1000 K and 1 bar (−1.03 eV for N), so, of the growths that its competing phases allow, the one that needs the least of that gas is taken, whether or not it is the best. These energies put the crystal 19 meV per atom above its competing phases of other formulas, which is within the functional's error, so it is taken as level with them, which narrows the chemical potentials' range or fixes them.", "At a charge of −1 the defect can capture an electron from the conduction-band bottom, which frees 1.14 eV. The atoms then move, by 1.4 amu^½ Å in mass-weighted distance, and give 0.57 eV to phonons, so the emission peaks at 0.56 eV. Of that relaxation, 0.18 eV is the correction for the cell's size, mostly for the ions' polarisation beyond it. The motion and its forces are only those within the cell. By the forces that set off that motion, the phonons' mean energy is 61 meV, and so the Huang–Rhys factor is 9.4. That makes the band 0.44 eV wide at half its height in the cold, and 0.48 eV at 300 K. The two states' parabolas cross 0.14 eV up, which is the classical barrier to capture without light. Any error in HSE06's gap passes into these energies. Stiff modes rule the phonons' mean energy, so the Huang–Rhys factor is a lower bound. In our tests in GaN, this method's emission peaks were 0.15 to 0.9 eV too low.", "The energy at a charge of +3 turns on whether one of its orbitals shifts with a band edge from r²SCAN to HSE06, so neither that nor its levels are settled. The closed shell at a charge of +2 came out unstable beside a stable open one, from whose structure it wasn't started. So a lower form or spin of it may have been missed, and its energy and levels aren't settled. By this method a hole also traps itself in the perfect crystal, by perhaps 0.19 eV, so no more than the rest of its depth binds it to the defect. Whether a charge more positive than +2 is stable isn't known, since that turns on an energy that this method can't give.", "These numbers aren't settled, and are only for information. The charges that came out stable are +3, 0, −1 and −2. With the Fermi level at the valence-band top, the formation energy came out at 2.79 eV at a charge of +4, 2.13 eV at +3, 2.54 eV at +2 and 3.02 eV at 0. Counted from the valence-band top, the runs put the level (+3/0) at 0.30 eV and the level (0/−1) at 1.01 eV."]}, "run_times": {"this_property": ["Our DFT code, r²SCAN single point (16 atoms, 48 k-points): 11 s on 4 vCPUs (AMD EPYC).", "Our DFT code, HSE06 single point with band energies (16 atoms, 54 k-points, bands at 2 k-points): 1.7 min on 16 vCPUs (AMD EPYC).", "Our DFT code, r²SCAN single point with band energies (16 atoms, 108 k-points, bands at 4 k-points): 14 s on 4 vCPUs (AMD EPYC).", "Our DFT code, r²SCAN DFPT Γ-point phonons, permittivity and Born charges with their ground state (16 atoms, 72 k-points, further k-points of its own for the field's response): 74 s on 16 vCPUs (AMD EPYC).", "pydefect, finite-size charge corrections, 33 runs: 2 to 4 s each on 4 vCPUs (Intel Xeon), summing to 78 s.", "Its runs, timed or not, include those on the perfect crystal, and any on an element, but not those behind its hull of competing phases."]}}